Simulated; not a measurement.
{"formula": "C14H17N3O4S", "space_group": "P-1", "property": "Bader charges", "method": {"name": "r²SCAN+rVV10, with Bader's analysis of the density", "program": "our DFT code", "known_error": "In our tests on over 100 crystals, our DFT code's and VASP's mean charges of an element differed by 0.01 e in the median, and by about 0.3 e at most, in perchlorates, where our DFT code's match a calculation with all the electrons."}, "notes": ["Sites are numbered by element in the order of the structure's list, and are given only where an element's atoms differ by 0.05 e or more.", "A Bader charge is not an oxidation state: in a salt it's usually smaller, and in an alloy it also counts how the atoms share the space.", "Our own script averages the atoms' charges, and gives any maximum of the density on a bond between two like atoms of a non-metal or metalloid to those atoms.", "The remaining notes are on the crystal's structure and ground state.", "In a crystal of molecules, the gap in r²SCAN+rVV10 was typically 35 to 45% narrower than by G₀W₀ in our tests."], "values": {"mean_charges_e": {"C": 0.36, "H": 0.17, "O": -1.18, "N": -0.99, "S": -0.17}, "charges_of_unlike_sites_e": {"C1": 0.49, "C2": 0.43, "C3": 0.03, "C4": 0.01, "C5": -0.02, "C6": 0.68, "C7": 0.54, "C8": 0.03, "C9": 1.51, "C10": 0.9, "C11": -0.02, "C12": -0.03, "C13": -0.04, "C14": 0.5, "H1": 0.47, "H2": 0.06, "H3": 0.05, "H4": 0.06, "H5": 0.1, "H6": 0.12, "H7": 0.06, "H8": 0.01, "H9": 0.04, "H10": 0.08, "H11": 0.12, "H12": 0.48, "H13": 0.11, "H14": 0.0, "H15": 0.04, "H16": 0.47, "H17": 0.57, "O1": -1.15, "O2": -1.17, "O3": -1.24, "O4": -1.16, "N1": -0.89, "N2": -0.8, "N3": -1.28}, "mean_basin_volumes_Å3": {"C": 9.0, "H": 5.6, "O": 15.6, "N": 13.9, "S": 30.6}}, "structure": {"cell": {"a": 8.203, "b": 8.661, "c": 11.997, "alpha": 100.14, "beta": 106.6, "gamma": 112.6}, "sites": [["C", "2i", 0.0737, 0.2118, 0.1322], ["C", "2i", 0.0871, 0.9502, 0.391], ["C", "2i", 0.0835, 0.1353, 0.2244], ["C", "2i", 0.082, 0.3707, 0.9489], ["C", "2i", 0.0818, 0.7732, 0.066], ["C", "2i", 0.0933, 0.4468, 0.8497], ["C", "2i", 0.0821, 0.0087, 0.7885], ["C", "2i", 0.0934, 0.8516, 0.9731], ["C", "2i", 0.241, 0.4507, 0.0671], ["C", "2i", 0.239, 0.5519, 0.4086], ["C", "2i", 0.2548, 0.0729, 0.8912], ["C", "2i", 0.2592, 0.9969, 0.9825], ["C", "2i", 0.2802, 0.5463, 0.8398], ["C", "2i", 0.3881, 0.9425, 0.6521], ["H", "2i", 0.0437, 0.5124, 0.6457], ["H", "2i", 0.0519, 0.8555, 0.4398], ["H", "2i", 0.1445, 0.0843, 0.4528], ["H", "2i", 0.1925, 0.9411, 0.3549], ["H", "2i", 0.2181, 0.1866, 0.3014], ["H", "2i", 0.2057, 0.8306, 0.1518], ["H", "2i", 0.2915, 0.4646, 0.7645], ["H", "2i", 0.2372, 0.8576, 0.6327], ["H", "2i", 0.2922, 0.6683, 0.8206], ["H", "2i", 0.4006, 0.5793, 0.923], ["H", "2i", 0.3801, 0.1848, 0.897], ["H", "2i", 0.3791, 0.6508, 0.3043], ["H", "2i", 0.3882, 0.0487, 0.0646], ["H", "2i", 0.4026, 0.9542, 0.5654], ["H", "2i", 0.43, 0.073, 0.7122], ["H", "2i", 0.5113, 0.6142, 0.4293], ["H", "2i", 0.453, 0.7523, 0.668], ["O", "2i", 0.0892, 0.0977, 0.7071], ["O", "2i", 0.2355, 0.3534, 0.147], ["O", "2i", 0.38, 0.5956, 0.1065], ["O", "2i", 0.4906, 0.1226, 0.2859], ["N", "2i", 0.0718, 0.532, 0.3302], ["N", "2i", 0.0705, 0.5878, 0.231], ["N", "2i", 0.3957, 0.6312, 0.387], ["S", "2i", 0.2423, 0.4754, 0.5303]], "relaxed_in": "r²SCAN+rVV10", "starting_structure": "a measured one from the Crystallography Open Database"}, "ground_state": {"method": "r²SCAN+rVV10", "program": "our DFT code", "energy_above_hull_meV_per_atom": 229, "magnetic_order": "none"}, "notes_on_the_results": {"notes": ["The remaining notes are on the crystal's structure and ground state.", "Its volume ends 9% smaller than in the measured structure from which it began. The calculation leaves out thermal and zero-point expansion."]}, "run_times": {"this_property": ["Our DFT code, r²SCAN+rVV10 single point with Bader charges (78 atoms, 60 k-points): 38 s on 16 vCPUs (AMD EPYC)."]}}